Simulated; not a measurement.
{"formula": "AgZnVO4", "space_group": "I-4", "property": "Raman spectrum", "method": {"name": "harmonic modes at Γ, from force constants, Born charges and Raman tensors by perturbation theory in r²SCAN, with Placzek's formula for a powder's areas at 532 nm and 300 K, off resonance", "program": "The DFT code, with our own scripts for the modes, their symmetries and their areas", "known_error": "In our tests on 40 insulators, half of 110 measured Raman lines were met within 1.4%, and nine in ten within 7%; the line of largest area was the one that is measured strongest in 8 of 10 crystals (whose spectra we took from memory), and no efficiency was set against a measured one."}, "notes": ["Strongest means of largest area. Widths aren't calculated, and a narrow line may stand taller.", "Only a few kinds of bond are examined in naming a mode's motion, so it may also stretch others.", "Stability away from Γ wasn't calculated.", "The remaining notes are on the crystal's structure and ground state.", "r²SCAN puts Cu's and Ag's filled d levels too high, so such a compound's gap is typically 0.8 to 1.5 eV too narrow, and can close."], "caution": "Some of these results are doubtful; see the notes after them.", "structure": {"cell": {"a": 5.113, "c": 8.162}, "sites": [["Ag", "2a", 0, 0, 0], ["Zn", "2b", 0, 0, 0.5], ["V", "2c", 0, 0.5, 0.25], ["O", "8g", 0.1582, 0.2746, 0.3704]], "relaxed_in": "r²SCAN", "starting_structure": "a calculated one from the Alexandria database"}, "values": {"lines_allowed_by_symmetry": 13, "strongest_line_cm-1": 851, "strongest_line_percent_of_area": 41, "strongest_line_efficiency_1e-9_per_cm_per_sr": 980, "total_efficiency_1e-9_per_cm_per_sr": 2400, "lines": [{"frequency_cm-1": 64, "symmetry": "B", "area_percent_of_strongest": 29, "kinetic_energy_and_motion": "Ag 61%, Zn 21%"}, {"frequency_cm-1": 86, "symmetry": "E", "area_percent_of_strongest": 22, "kinetic_energy_and_motion": "Ag 46%, O 35%"}, {"frequency_cm-1": 151, "symmetry": "E", "area_percent_of_strongest": 13, "kinetic_energy_and_motion": "O 43%, Zn 38%"}, {"frequency_cm-1": 205, "symmetry": "B", "area_percent_of_strongest": 2, "kinetic_energy_and_motion": "Zn 49%, O 36%"}, {"frequency_cm-1": 260, "symmetry": "E", "area_percent_of_strongest": 4, "kinetic_energy_and_motion": "O 53%, Zn 24%, V 20%"}, {"frequency_cm-1": 304, "symmetry": "A", "area_percent_of_strongest": 17, "kinetic_energy_and_motion": "O 100%; bends VO₄ groups"}, {"frequency_cm-1": 328, "symmetry": "B", "area_percent_of_strongest": "<1", "kinetic_energy_and_motion": "O 78%, V 22%; bends VO₄ groups"}, {"frequency_cm-1": 385, "symmetry": "A", "area_percent_of_strongest": 34, "kinetic_energy_and_motion": "O 100%; turns VO₄ groups"}, {"frequency_cm-1": 447, "symmetry": "E", "area_percent_of_strongest": 5, "kinetic_energy_and_motion": "O 78%; bends VO₄ groups"}, {"frequency_cm-1": 450, "symmetry": "B", "area_percent_of_strongest": 13, "kinetic_energy_and_motion": "O 86%; bends VO₄ groups"}, {"frequency_cm-1": 772, "symmetry": "B", "area_percent_of_strongest": 1, "kinetic_energy_and_motion": "O 67%, V 33%; stretches V–O antisymmetrically"}, {"frequency_cm-1": 788, "symmetry": "E", "area_percent_of_strongest": 2, "kinetic_energy_and_motion": "O 68%, V 32%; stretches V–O antisymmetrically"}, {"frequency_cm-1": 851, "symmetry": "A", "area_percent_of_strongest": 100, "kinetic_energy_and_motion": "O 100%; stretches V–O symmetrically"}], "optical_modes_by_where_symmetry_allows_them": {"Raman": "3A", "Raman and infrared": "5B + 5E"}, "mean_electronic_permittivity": 3.9}, "ground_state": {"method": "r²SCAN", "program": "dft", "energy_above_hull_meV_per_atom": 19, "magnetic_order": "none"}, "notes_on_the_results": {"notes": ["In the vibration at 851 cm⁻¹, with the largest move of an atom taken as 0.1 Å, the first-order changes of length include +0.10 Å for V–O (1.72 Å long), −0.07 Å for Zn–O (1.94 Å long) and −0.02 Å for Ag–O (2.35 Å long).", "With a least direct gap of only 2.58 eV in r²SCAN, the Raman strengths are rough, and in our test a gap of 1.2 eV gave ZnO the wrong strongest line. They grow fast as a gap narrows, so any error in the gap shows in them, and a laser of 2.33 eV that is near the real gap, or above it, gives other strengths, by resonance.", "Polar modes are given at their transverse frequencies, with only the Raman area that is scattered within about 15 cm⁻¹ of those. Their longitudinal and oblique waves scatter at other frequencies, up to 897 cm⁻¹, and are left out of the lines, the total and the shares."]}, "run_times": {"this_property": ["r²SCAN DFPT Γ-point phonons, permittivity and Born charges with their ground state (7 atoms, 128 k-points, further k-points of its own for the field's response): 17 s on 16 vCPUs (AMD EPYC).", "r²SCAN DFPT Raman tensors and χ⁽²⁾ with their ground state (7 atoms, 5×5×5 k-mesh, further k-points of its own for the field's response): 23 s on 16 vCPUs (AMD EPYC).", "Together these used 11 vCPU-minutes."]}}